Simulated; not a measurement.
{"formula": "BaHg", "space_group": "Pm-3m", "property": "relaxed structure and formation energy", "method": {"name": "r²SCAN", "program": "our DFT code", "known_error": "On alloys and other crystals with few anions or none in our tests, it missed measured formation enthalpies by 0.05 eV per atom and volumes by 1.5% on average. Its competing phases and elements may have used one too. Put on one zero, their energies agreed within 0.13 meV per atom in nine of ten, but about one magnetic run in fifty ended in another state."}, "notes": ["A learned potential took the relaxation's first steps, and DFT finished it. No distortion of lower symmetry was looked for, except any that an order of spins or orbitals brings, so the crystal may be unstable against one.", "The values with spin–orbit coupling rest on a further run, with no atom moved. All the others leave it out. In our tests on six compounds, our DFT code and VASP differed by 0.01 eV per atom on average in the coupling's effect on the formation energy.", "The hull is built from a list of measured and predicted phases of these elements, in the same method. Most of those were relaxed by a learned potential and then loosely by DFT, which in a few left the potential's cell as it was.", "The states at the Fermi level are averaged over about 0.1 eV.", "The formation energy is relative to bcc Ba and solid Hg.", "Our list of phases has no other structure of this formula, so none was compared."], "values": {"formation_energy_eV_per_atom": -0.593, "energy_above_hull_meV_per_atom": 0, "cohesive_energy_eV_per_atom": 1.84, "band_gap_eV": 0.0, "states_at_fermi_level_per_eV_per_atom": 0.69, "unenhanced_sommerfeld_coefficient_mJ_per_K2_per_mol_of_atoms": 1.63, "density_g_per_cm3": 7.77, "volume_Å3_per_atom": 36.12, "magnetic_order": "none", "formation_energy_with_spin_orbit_eV_per_atom": -0.645, "band_gap_with_spin_orbit_eV": 0.0, "states_at_fermi_level_with_spin_orbit_per_eV_per_atom": 0.65, "dimensions_of_bonding": 3, "is_polar": false, "nearest_neighbours_Å": {"Ba–Hg": 3.61}, "neighbours": {"Ba": "8 Hg at 3.61 Å and 6 Ba at 4.16 Å", "Hg": "8 Ba at 3.61 Å [cube]"}, "lowest_mixture_of_other_formulas": [{"formula": "Ba6Hg5", "space_group": "Immm", "share_of_atoms": 0.688, "formation_energy_eV_per_atom": -0.535, "structure_is_from": "Alexandria"}, {"formula": "Ba2Hg3", "space_group": "Cmcm", "share_of_atoms": 0.312, "formation_energy_eV_per_atom": -0.572, "structure_is_from": "Alexandria"}], "energy_above_that_mixture_meV_per_atom": -46}, "measured": ["The measured melting point is 1095 K, by thermal analysis (quoted by Hirayama et al., Solubility Data Series, 1986).", "Measured: band gap 0 eV (CsCl type, a metal, no gap)."], "structure": {"cell": {"a": 4.165}, "sites": [["Ba", "1a", 0, 0, 0], ["Hg", "1b", 0.5, 0.5, 0.5]], "relaxed_in": "r²SCAN", "before_relaxation": {"source": "a calculated one from the Materials Project", "space_group": "Pm-3m", "cell": {"a": 4.179}, "sites": [["Ba", "1a", 0, 0, 0], ["Hg", "1b", 0.5, 0.5, 0.5]]}}, "notes_on_the_results": {"notes": ["The relaxed crystal is itself among the listed phases, one from the Materials Project, and the Materials Project or the COD lists a sample in its space group.", "No lower state came from starting with parallel or opposed spins."]}, "run_times": {"relaxation_and_ground_state": ["Our DFT code, r²SCAN single point, 9 runs: from 5 s (2 atoms, 128 k-points, spin-polarised) to 10 s (4 atoms, 432 k-points, spin-polarised, light settings) on 4 vCPUs (AMD EPYC), summing to 54 s.", "Our DFT code, r²SCAN relaxation, 2 runs (2 atoms): 8 s (1,372 k-points, 4 steps) and 8 s (2,916 k-points, 2 steps) on 4 vCPUs (AMD EPYC).", "Our DFT code, r²SCAN single point with band energies (2 atoms, 686 k-points, bands at 118 k-points): 6 s on 4 vCPUs (AMD EPYC).", "Our DFT code, r²SCAN single point with density of states (2 atoms, 2,048 k-points): 7 s on 4 vCPUs (AMD EPYC).", "Our DFT code, r²SCAN+SOC single point with density of states (2 atoms, 2,048 k-points): 14 s on 4 vCPUs (AMD EPYC).", "Together these used 6.5 vCPU-minutes."]}}